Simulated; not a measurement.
{"formula": "CsCu2Mn3Te6", "space_group": "C2/m", "property": "band gap", "method": {"name": "HSE06, without phonons or spin–orbit coupling", "program": "dft", "known_error": "In our tests HSE06 left no gap in two magnets that are measured to have one of about 1 eV or more."}, "notes": ["The calculation keeps the crystal's symmetry, so it could miss a gap that needs orbitals or charges to order, or atoms to pair.", "The remaining notes are on the crystal's structure and ground state.", "r²SCAN+rVV10 can give a metal moments that are too large, or that the real one lacks, and can choose the wrong order."], "structure": {"cell": {"a": 17.476, "b": 4.041, "c": 9.903, "beta": 113.04}, "sites": [["Cs", "2a", 0, 0, 0], ["Cu", "4i", 0.2793, 0, 0.0912], ["Mn", "2c", 0, 0, 0.5], ["Mn", "4i", 0.2894, 0, 0.3654], ["Te", "4i", 0.1447, 0, 0.4331], ["Te", "4i", 0.2985, 0, 0.8481], ["Te", "4i", 0.4319, 0, 0.2939]], "relaxed_in": "r²SCAN+rVV10", "starting_structure": "a guess, made by putting other elements into another crystal's structure, and relaxing or resizing it with learned potentials"}, "values": {"band_gap_eV": 0.0}, "ground_state": {"method": "r²SCAN+rVV10", "program": "dft", "energy_above_hull_meV_per_atom": 17, "band_gap_eV": 0.0, "band_gap_with_spin_orbit_eV": 0.0, "magnetic_order": "ferromagnetic"}, "notes_on_the_results": {"notes": ["It isn't counted as a half-metal in HSE06: the minority spin has a gap of 1.43 eV, but the Fermi level lies at or beyond its lower edge."]}, "run_times": {"this_property": ["HSE06 single point with band energies (12 atoms, 60 k-points, bands at 12 k-points, spin-polarised): 2.7 min on 16 vCPUs (Intel Xeon).", "HSE06 single point with band energies (12 atoms, 60 k-points, bands at 12 k-points, spin-polarised): 2.9 min on 32 vCPUs (Intel Xeon).", "PBEsol+U single point, 2 runs (12 atoms, 10 k-points, spin-polarised): 14 to 15 s each on 4 vCPUs (Intel Xeon).", "PBEsol+U search for the lowest filling of the orbitals (12 atoms, 10 k-points, spin-polarised, light settings): 22 s on 4 vCPUs (Intel Xeon).", "Together these used 2.3 vCPU-hours."]}}